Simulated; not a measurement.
{"material": "amorphous Hf₄₂Al₂₅La₂₁Zr₁₂ oxide", "nominal_atomic_percent": {"Al": 9.03, "Hf": 15.16, "La": 7.58, "O": 63.9, "Zr": 4.33}, "how_its_cells_were_made": "The learned potential PET-MAD-S 1.6 cooled 6 melts of about 99 atoms (starting temperature 4400 to 4500 K) at 96 to 99 K/ps, with its pressure corrected to DFT's, to 45% of their starting temperature, and then to 300 K in a few ps. VASP, in r²SCAN+rVV10 without spin, then relaxed each glass's atoms and volume at 0 K. Springs kept the hot anions from pairing. So fast a quench leaves more disorder than a real glass has, and the composition may really crystallise or unmix.", "cell": "Number 1 of 6. One cell's values scatter about the glass's.", "atoms_in_the_cell": {"Al": 9, "Hf": 15, "La": 7, "O": 62, "Zr": 4}, "structure": {"method": "A learned potential's quench, last relaxed in r²SCAN+rVV10 by our DFT code.", "cubic_cell_side_angstrom": 10.85, "positions_angstrom": {"Al": [[2.14, 6.11, 6.6], [3.8, 8.12, 1.54], [9.33, 10.67, 1.7], [2.93, 10.53, 3.53], [0.1, 6.97, 1.58], [0.03, 9.75, 4.26], [8.14, 4.2, 5.33], [10.31, 0.05, 9.19], [2.38, 2.77, 2.49]], "Hf": [[10.19, 8.33, 7.04], [0.06, 1.55, 3.25], [5.88, 2.19, 6.82], [3.28, 4.28, 8.75], [2.5, 2.5, 5.65], [8.05, 1.81, 9.89], [4.54, 7.71, 8.97], [1.46, 6.64, 9.91], [4.16, 5.09, 1.07], [6.67, 10.06, 8.04], [5.05, 1.54, 0.67], [3.12, 0.48, 8.8], [6.87, 9.31, 0.53], [10.14, 5.24, 7.56], [0.45, 4.69, 4.05]], "La": [[9.27, 1.42, 6.63], [8.59, 7.1, 3.77], [6.53, 10.54, 4.03], [0.5, 3.2, 10.6], [4.62, 5.06, 4.53], [3.19, 9.0, 6.15], [7.6, 3.5, 2.01]], "O": [[6.28, 2.94, 10.68], [0.44, 6.45, 3.18], [9.33, 3.78, 6.55], [6.93, 0.37, 6.36], [3.29, 9.3, 8.47], [2.86, 9.57, 2.04], [9.05, 6.59, 6.45], [10.07, 0.39, 4.72], [7.4, 2.73, 8.24], [3.62, 6.54, 2.3], [2.43, 1.4, 3.67], [2.39, 4.99, 10.73], [2.7, 2.5, 9.31], [5.14, 0.76, 8.21], [9.95, 8.53, 4.99], [2.54, 0.95, 6.86], [10.09, 1.84, 8.99], [9.22, 7.2, 1.6], [5.81, 1.4, 2.42], [10.82, 5.74, 0.26], [7.31, 5.45, 0.22], [1.24, 7.71, 6.78], [0.95, 8.13, 0.54], [1.71, 9.8, 4.54], [0.01, 10.2, 2.51], [5.62, 4.65, 2.43], [8.35, 0.1, 8.8], [8.59, 5.17, 8.86], [4.37, 10.22, 4.42], [6.82, 0.45, 0.1], [5.47, 8.61, 1.67], [8.14, 8.3, 10.28], [2.54, 4.01, 3.86], [0.47, 2.67, 4.95], [8.08, 8.73, 7.41], [3.65, 3.07, 1.33], [4.77, 5.24, 10.03], [6.92, 5.48, 5.36], [4.5, 2.6, 5.43], [5.1, 3.74, 7.95], [7.27, 2.69, 5.31], [3.43, 7.6, 10.69], [1.33, 1.34, 1.44], [5.74, 9.14, 9.69], [6.11, 6.41, 8.27], [10.5, 10.21, 7.56], [2.9, 6.4, 8.32], [9.01, 3.08, 0.22], [2.74, 4.23, 6.74], [0.62, 3.42, 2.37], [3.59, 0.31, 10.85], [6.88, 8.22, 4.78], [9.14, 1.46, 2.38], [3.5, 6.69, 5.62], [10.01, 10.65, 0.1], [8.01, 9.7, 2.22], [10.47, 7.13, 8.83], [5.44, 8.6, 7.15], [9.14, 4.57, 3.88], [1.25, 10.81, 9.59], [0.65, 5.38, 5.91], [0.91, 4.79, 8.71]], "Zr": [[6.62, 4.6, 9.25], [6.97, 7.26, 6.58], [8.89, 6.53, 10.47], [1.43, 10.3, 0.67]]}}, "density": {"method": "The volume that VASP's r²SCAN+rVV10 gave after the learned potential's quench.", "known_error": "It was 4% from the measured density (root mean square) in 45 oxide glasses and dense films.", "g_per_cm3": 6.82}, "thermal_conductivity": {"method": "Calculated by the harmonic theory of Allen and Feldman, in r²SCAN+rVV10 without spin, by our plane-wave PAW DFT code. That relaxed the cell's atoms again at its volume, to 0.003 eV/Å, and found its force constants by perturbation theory, at 500 eV and Γ. They were interpolated to 4×4×4 wavevectors, with the long-ranged forces of the Born charges. A mode's diffusivity sums its couplings to the others by the heat flux, and we gave that sum's delta function a Gaussian's standard deviation of 1.2 meV, which is four spacings of the lower half of the modes. The modes have Bose–Einstein statistics, and the structure is frozen at every temperature. Anharmonicity, the long free paths of sound waves, any electrons' heat and a film's interfaces are left out.", "known_error": "It usually reads low, and it failed its check on films. For about 55 bulk oxide glasses at room temperature, it gave a median 0.8 of the measured value, and 0.65 to 1.1 for eight in ten. About a quarter of those were measured as diffusivities, which we multiplied by our own heat capacities. For 19 oxide and nitride films the median was 0.8 too, but that range was 0.5 to 1.6, and it predicted the changes between one laboratory's films no better than assuming none. In–Zn and In–Ga–Zn oxides read 0.45 to 0.75, and no oxide of Hf or Zr could be checked. Other temperatures are nearly unchecked, and the cold values can be much lower still, as Si₃N₄'s was at 100 K.", "at_300_k_w_per_m_k": 0.774, "along_x_y_and_z_at_300_k_w_per_m_k": [0.808, 0.764, 0.748], "by_temperature_w_per_m_k": {"100 K": 0.385, "150 K": 0.529, "200 K": 0.637, "250 K": 0.716, "300 K": 0.774, "400 K": 0.846, "500 K": 0.886, "600 K": 0.911}}, "dielectric_response": {"method": "Perturbation theory in r²SCAN+rVV10 by our DFT code, on a shifted 2×2×2 mesh, with the ions' part from the harmonic modes at Γ. One soft mode can dominate that part in a cell.", "known_error": "These weren't themselves checked against measurements. In 356 oxide cells both constants were a median 2% above those of a method in VASP, whose static constant erred by about 25% against measured oxides. That one was 1.6 to 1.8 times too high for five of nine films with much La or Zr, and only 0.4 to 0.6 of the four highest measured constants, those of Nb₂O₅, SrTa₂O₆, LaLuO₃ and a bismuth borate.", "electronic_dielectric_constant": 3.94, "static_dielectric_constant": 18.6, "mean_born_charges_e": {"Al": 2.84, "Hf": 4.79, "La": 4.25, "O": -2.37, "Zr": 4.86}}, "run_times": ["r²SCAN+rVV10 relaxation, perturbation theory with a field and Allen–Feldman sums in our DFT code (97 atoms): 676 s on 16 vCPUs (AMD EPYC)."]}